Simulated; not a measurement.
{"formula": "K3Mg2CdCl9", "space_group": "P-3m1", "property": "Bader charges", "method": {"name": "r²SCAN+rVV10, with Bader's analysis of the density", "program": "our DFT code", "known_error": "In our tests on over 100 crystals, our DFT code's and VASP's mean charges of an element differed by 0.01 e in the median, and by about 0.3 e at most, in perchlorates, where our DFT code's match a calculation with all the electrons."}, "notes": ["Sites are numbered by element in the order of the structure's list, and are given only where an element's atoms differ by 0.05 e or more.", "A Bader charge is not an oxidation state: in a salt it's usually smaller, and in an alloy it also counts how the atoms share the space.", "Our own script averages the atoms' charges, and gives any maximum of the density on a bond between two like atoms of a non-metal or metalloid to those atoms.", "The remaining notes are on the crystal's structure and ground state.", "The gap of a halide in r²SCAN+rVV10 is typically 25 to 35% too narrow, by our tests."], "structure": {"cell": {"a": 7.083, "c": 8.687}, "sites": [["K", "1a", 0, 0, 0], ["K", "2d", "1/3", "2/3", 0.3343], ["Mg", "2d", "1/3", "2/3", 0.84], ["Cd", "1b", 0, 0, 0.5], ["Cl", "3e", 0.5, 0, 0], ["Cl", "6i", 0.1706, 0.8294, 0.673]], "relaxed_in": "r²SCAN+rVV10", "starting_structure": "a calculated one from the Alexandria database"}, "values": {"mean_charges_e": {"K": 0.9, "Mg": 1.74, "Cd": 1.25, "Cl": -0.83}, "charges_of_unlike_sites_e": {"Cl1": -0.88, "Cl2": -0.8}, "mean_basin_volumes_Å3": {"K": 22.9, "Mg": 5.3, "Cd": 14.8, "Cl": 31.5}}, "ground_state": {"method": "r²SCAN+rVV10", "program": "our DFT code", "energy_above_hull_meV_per_atom": 40, "magnetic_order": "none"}, "run_times": {"this_property": ["Our DFT code, r²SCAN+rVV10 single point with Bader charges (15 atoms, 135 k-points): 33 s on 4 vCPUs (Intel Xeon)."]}}